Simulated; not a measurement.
{"formula": "K3Sc3NpTe8", "space_group": "R-3m", "property": "magnetic ordering temperature, exchange couplings and magnons", "method": {"name": "r²SCAN linear response, with a classical Monte Carlo", "program": "The DFT code and UppASD 6.0.2", "known_error": "Our tests had too few crystals with such spins to give its error."}, "notes": ["These values belong to the calculated collinear order, which may well not be the real one, and another order would have others.", "The spins are turned slightly, with all the electrons free to relax, and the energy is mapped on E = −Σ J e·e over pairs of unit vectors, so a positive J favours parallel spins.", "The response is on a k-mesh of 64 points, with 162 empty bands and a smearing of 0.05 eV.", "The Curie–Weiss temperature is much rougher than an ordering temperature, and can have the wrong sign where couplings compete.", "With the same couplings, quantum spins S would have mean-field and Curie–Weiss temperatures (S + 1)/S times as large as these classical ones.", "The remaining notes are on the crystal's structure and ground state.", "A partly filled 5f shell has several states in r²SCAN, and a calculation can end in one that is up to 0.1 eV per atom above the lowest, with another gap and another ranking of the magnetic orders.", "The ground state's moments on neptunium are the spins alone, without the orbital moments that spin–orbit coupling brings. The real moments on neptunium, and their order, may be quite different, or they may vanish.", "With moments on an open 5f shell, the gap in r²SCAN+rVV10 was typically one to two thirds of HSE06's in our tests, both without spin–orbit coupling, which may narrow them.", "With spin–orbit coupling a gap in r²SCAN+rVV10 is usually too narrow, so it needn't be nearer the real one than the gap without.", "r²SCAN+rVV10 can choose the wrong magnetic order, or give one to a crystal that really has none."], "caution": "Some of these results are doubtful; see the notes after them.", "structure": {"cell": {"a": 8.536, "c": 24.437}, "sites": [["K", "9d", 0.5, 0, 0.5], ["Sc", "9e", 0.5, 0, 0], ["Np", "3a", 0, 0, 0], ["Te", "6c", 0, 0, 0.2667], ["Te", "18h", 0.1603, 0.8397, 0.5981]], "relaxed_in": "r²SCAN+rVV10", "starting_structure": "a calculated one from the Alexandria database"}, "values": {"curie_temperature_K": null}, "ground_state": {"method": "r²SCAN+rVV10", "program": "dft", "energy_above_hull_meV_per_atom": 29, "magnetic_order": "ferromagnetic", "kind_of_order_is_decided_in_this_method": false}, "notes_on_the_results": {"notes": ["Because of the f moments of Np, none of the figures below is given as a value.", "In this calculation it is an insulator. Its spins are Np 3.00 μB, with what they induce around them. Spin–orbit coupling is left out, and the functional describes the f moments of Np badly, so what follows may be far from the truth.", "The chief couplings in meV, each with the first atom's number of such neighbours: Np–Np −2.92 (6 at 8.54 Å), −0.11 (6 at 9.52 Å).", "All of one atom's couplings add up to: Np −16.0 meV. The model fades them out between 7 and 14 Å, and each sum is of the faded ones, though the chief couplings are given whole.", "Cooled in UppASD, the model ends in a spiral or canted state, 12 meV per spin below this order. In that state the Np–Np pairs at 8.54 Å that are parallel in this order have a mean cosine of −0.50, and the Np–Np pairs at 9.52 Å that are parallel in this order have a mean cosine of 0.00.", "In a classical Monte Carlo (UppASD) the cooled state orders at 9.4 K, against 30 K in mean field. That state isn't the collinear order that was calculated. Couplings from small turns may not hold so far from the calculated order, so they suggest only that turning some spins would lower it. In one direction its order has next to no stiffness, since its layers or chains are hardly coupled or since couplings cancel, and a lone layer or chain of such spins never quite orders. So the Monte Carlo's figure is only an estimate: the temperature at which the order spreads across the finite sample that was simulated, or across one of its layers. Whether and where the real crystal orders would depend on its anisotropy and on quantum fluctuations, which are left out. The Curie–Weiss temperature is −62 K for these classical spins.", "In our tests this response put near neighbours' couplings up to about 4 meV too far in favour of the order that it started from. With couplings as weak as these, that can decide whether the order is stable, and raise its temperature and its magnons' energies and speeds.", "The remaining notes are on the crystal's structure and ground state.", "The magnetic order is undecided, since the states that were compared may fill their orbitals differently."]}, "run_times": {"this_property": ["r²SCAN single point (15 atoms, 50 k-points, spin-polarised, light settings): 67 s on 4 vCPUs (Intel Xeon).", "r²SCAN single point with exchange couplings (15 atoms, 4×4×4 k-mesh, spin-polarised): 5.1 min on 16 vCPUs (Intel Xeon).", "UppASD, classical Heisenberg Monte Carlo temperature scan with the model's ground state (1 spin and 9 couplings per cell, supercells of some thousands of spins): 61 s on 16 vCPUs (AMD EPYC).", "Together these used 1.7 vCPU-hours."]}}